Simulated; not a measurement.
{"material": "amorphous SiO₂/largely crystalline HfO₂ with an oxide layer of 50% Al and 50% Eu", "family": "dipole layers between amorphous silica and largely crystalline hafnia", "design": {"dopant": "Eu", "codopant": "Al", "share": 50}, "added_cations_1e14_per_cm2": {"Al": 3.63, "Eu": 3.63}, "method": "Learned potentials made this structure. NEP89 quenched the two films, and PET-MAD relaxed them, and then, with every mass set to 25 u, melted the middle of the stack at 5000 K, held it at 3200 K for 4.5 ps, cooled it to 1400 K in 9 ps and then to 100 K, and relaxed it. r²SCAN in VASP at 420 eV (PAW, Γ point, dipole correction) then relaxed it for up to 12 steps, towards 0.12 eV/Å. Atoms tagged 0 stayed where the potentials put them, and those tagged 2 moved as one body. A threshold shift is the vacuum step of a blank, which is the same stack with a layer of HfO₂, less this stack's. The learned potential is poor for open 4f shells, so it melted Y in place of Eu, and only the DFT relaxation tells the two apart. There Eu is trivalent, with its 4f electrons held in the core, so their levels are left out of the gap. Our DFT code has no PAW file of Eu, Gd or Yb with 4f in the core, so VASP calculated these cells. The undoped ones are our DFT code's.", "check_against_measurements": "This method missed its check: for six elements, differences between mean shifts were 0.32 V off, where 0.25 was allowed and predicting no change gives 0.44. That supports a large change's direction, and not its size. The other quantities are unchecked. Measured with Al alone, in other stacks: +40 mV for each 10¹⁴/cm² (Suarez-Segovia et al., IEEE Electron Device Letters), and +0.12 V for 0.56 nm of its oxide (Zheng et al., IEEE Transactions on Electron Devices, 2022). No measured shift was compared for Eu.", "limits": "There is no silicon channel, gate metal or fixed charge, and the layer was put at the interface by hand. The potentials have no explicit long-range electrostatics. PET-MAD's energies favour large dipoles more than r²SCAN's do, so it probably exaggerates differences between layers. The slab's free faces can set its gap. The melt's height is fixed by an assumed volume for each oxide, which the added thickness mostly repeats.", "note": "This is one small glass. Its step scatters from glass to glass by 0.6 to 1.2 V, depending on the layer, so only the mean of many is a prediction. A state's shares are of its weight inside VASP's PAW spheres, and another division would give other shares.", "zero_of_the_shifts": "The blank only adds HfO₂ to HfO₂, which should shift nothing, yet its vacuum step lies 0.26 ± 0.05 V from that of the stack with no layer, for an unknown cause. So the zero of these shifts is unsure by about that much, and those from the blank were mostly more negative than the measured ones. This layer's mean shift is negative from the blank and positive from the stack with no layer, so the calculation doesn't show which way it moves a threshold.", "threshold_shift_of_all_cells_V": {"mean": -0.202, "standard_error": 0.072, "cells": 128, "mean_from_the_stack_with_no_layer": 0.062}, "r2SCAN": {"vacuum_step_hafnia_less_silica_eV": -3.047, "slab_gap_eV": 3.016, "highest_filled_state_shares": {"O": 0.92, "Si": 0.01, "Hf": 0.0, "Al": 0.0, "Eu": 0.07}, "lowest_empty_state_shares": {"O": 0.15, "Si": 0.0, "Hf": 0.85, "Al": 0.0, "Eu": 0.0}, "threshold_shift_V": 1.429, "largest_force_left_eV_per_angstrom": 0.111, "dopants": {"Al": {"effective_coordination_number": 3.94, "oxygen_bond_angstrom": 1.772, "share_of_its_oxygens_on_Si": 0.53, "share_of_its_oxygens_on_Hf": 0.47}, "Eu": {"effective_coordination_number": 4.98, "oxygen_bond_angstrom": 2.27, "share_of_its_oxygens_on_Si": 0.43, "share_of_its_oxygens_on_Hf": 0.62}}, "Si_O_Si_bridges": 41, "oxygens_on_one_Si": 14, "O_O_bonds": 0}, "structure_from_the_learned_potentials": {"cell_angstrom": [10.5, 10.5, 29.0], "elements": "O O O O Si O Si O O O O O Si O O Si Si Si O Si Si O O O Si O Si O O Si O O O Si O O O O O Si Si O O Si O O O O O Si Si O O O O O O Si Si O Si O O O Si Si O O Si O O Si O O Hf Hf O O O O O O O O O Hf Hf O Hf O Hf Hf Hf Hf O O Hf O Hf O O O O O O O O Hf Hf O Hf Hf Hf O O O Hf O O O O O O Hf O Hf O O O O O O Hf Hf O O O Hf O O O O Hf Hf O O O O Al O O O O Eu Eu Eu Al O O Al Al O O Eu", "tags": "10110000110111101011100100001110110111110001000101110100000011100101001011211212112221121211122221221211121222221122222121121111121221211112221211111111111111111111", "positions_angstrom": [[3.1, 7.6, 10.673], [8.443, 6.073, 7.953], [6.174, 4.943, 12.539], [5.615, 0.019, 12.159], [9.724, 2.888, 8.434], [2.887, 0.908, 8.138], [4.263, 3.494, 7.106], [10.034, 6.24, 5.943], [1.124, 9.308, 9.963], [3.023, 8.115, 14.111], [4.219, 4.968, 6.44], [9.948, 6.562, 10.526], [3.665, 1.74, 9.336], [5.165, 5.886, 10.222], [0.788, 8.218, 12.136], [7.697, 0.242, 5.964], [2.674, 0.946, 12.112], [8.454, 5.959, 6.32], [9.168, 0.168, 11.636], [2.343, 4.932, 12.235], [5.099, 5.21, 13.73], [3.634, 6.554, 8.301], [2.22, 6.694, 6.137], [9.325, 1.885, 9.612], [1.938, 1.7, 7.052], [7.77, 4.581, 5.729], [6.352, 8.117, 6.223], [4.83, 7.526, 6.079], [7.69, 5.527, 10.426], [6.182, 0.581, 10.794], [0.963, 5.734, 12.554], [3.028, 2.708, 6.35], [8.931, 8.772, 9.111], [9.014, 5.638, 9.47], [8.655, 2.882, 7.247], [9.54, 2.769, 12.126], [1.951, 3.473, 12.753], [3.626, 1.323, 13.331], [2.815, 1.756, 10.715], [8.836, 1.666, 11.159], [7.491, 9.409, 8.607], [9.236, 10.458, 5.52], [0.541, 7.594, 8.038], [1.918, 8.281, 15.238], [6.641, 9.567, 5.491], [3.904, 3.24, 8.699], [10.012, 4.357, 9.069], [6.8, 9.831, 9.962], [6.643, 8.289, 7.806], [3.643, 6.241, 9.905], [6.381, 6.025, 11.298], [2.946, 9.824, 11.817], [7.672, 0.173, 7.598], [5.848, 9.113, 15.18], [0.144, 10.117, 7.805], [0.609, 8.67, 5.636], [5.844, 3.1, 6.935], [0.024, 8.908, 8.886], [0.727, 7.261, 6.437], [7.322, 1.73, 5.412], [10.372, 6.813, 12.098], [1.122, 0.946, 12.562], [2.707, 5.106, 10.637], [1.306, 0.767, 5.88], [0.179, 10.134, 6.175], [2.018, 8.691, 11.133], [0.671, 2.4, 7.853], [6.196, 7.444, 12.019], [3.73, 6.478, 6.704], [7.495, 7.1, 5.677], [5.078, 1.113, 9.71], [7.357, 3.101, 6.318], [7.933, 6.627, 18.594], [2.231, 5.387, 19.235], [7.418, 7.112, 23.16], [1.176, 3.702, 19.539], [8.094, 7.871, 16.153], [8.566, 1.862, 23.588], [5.406, 5.337, 19.901], [8.892, 3.613, 21.775], [5.075, 1.851, 19.909], [10.228, 9.017, 19.737], [3.316, 5.358, 23.586], [0.918, 3.609, 21.582], [0.879, 8.861, 23.541], [8.84, 8.483, 18.261], [9.356, 5.294, 17.84], [8.567, 8.86, 23.588], [6.299, 3.502, 19.468], [6.167, 3.614, 21.576], [3.772, 8.947, 18.016], [1.188, 0.208, 19.361], [1.173, 7.039, 19.489], [7.418, 3.612, 23.162], [3.322, 8.865, 23.585], [6.126, 8.863, 23.53], [4.758, 8.864, 22.055], [8.096, 2.027, 16.417], [10.01, 8.862, 22.066], [3.321, 1.862, 23.584], [4.978, 3.807, 14.551], [3.637, 3.612, 21.767], [5.459, 7.584, 17.553], [2.992, 2.131, 15.926], [5.243, 10.477, 17.856], [3.642, 7.112, 21.775], [0.002, 3.548, 17.884], [4.757, 1.864, 22.055], [7.421, 0.111, 23.162], [0.877, 1.863, 23.543], [10.009, 1.863, 22.067], [2.171, 3.61, 23.165], [6.465, 0.04, 19.463], [7.484, 8.788, 19.736], [8.89, 7.115, 21.77], [6.121, 5.363, 23.532], [2.171, 7.112, 23.166], [6.168, 7.11, 21.574], [0.92, 7.115, 21.581], [0.078, 0.655, 17.662], [3.641, 0.115, 21.768], [5.758, 6.202, 14.893], [2.296, 8.735, 19.447], [2.176, 0.112, 23.167], [8.903, 5.371, 15.902], [6.172, 7.148, 19.442], [9.252, 7.086, 13.251], [10.296, 1.82, 19.951], [5.398, 3.494, 17.692], [0.874, 5.366, 23.534], [10.408, 7.103, 17.916], [8.564, 5.365, 23.585], [4.755, 5.362, 22.057], [1.265, 1.088, 16.005], [6.125, 1.865, 23.529], [4.938, 8.815, 19.884], [10.227, 5.349, 19.928], [9.027, 1.961, 18.168], [7.56, 1.756, 19.549], [8.894, 0.112, 21.776], [0.92, 0.111, 21.586], [6.169, 0.111, 21.575], [7.103, 0.149, 15.843], [10.005, 5.365, 22.061], [2.291, 2.057, 19.326], [5.712, 1.597, 15.475], [3.637, 5.528, 13.084], [0.469, 7.531, 15.193], [6.27, 7.578, 15.914], [7.21, 1.811, 11.067], [8.505, 10.361, 14.64], [7.93, 3.93, 18.292], [0.245, 2.103, 14.752], [4.888, 8.795, 13.087], [3.996, 1.824, 17.878], [10.083, 9.911, 13.315], [4.256, 2.187, 14.65], [1.356, 9.879, 15.088], [7.966, 10.325, 17.798], [9.326, 6.929, 15.066], [0.483, 2.557, 13.059], [2.564, 0.085, 17.742], [2.637, 8.03, 16.7], [6.769, 3.644, 16.009]]}, "structure_after_r2SCAN": {"cell_angstrom": [10.5, 10.5, 29.0], "elements": "O O O O Si O Si O O O O O Si O O Si Si Si O Si Si O O O Si O Si O O Si O O O Si O O O O O Si Si O O Si O O O O O Si Si O O O O O O Si Si O Si O O O Si Si O O Si O O Si O O Hf Hf O O O O O O O O O Hf Hf O Hf O Hf Hf Hf Hf O O Hf O Hf O O O O O O O O Hf Hf O Hf Hf Hf O O O Hf O O O O O O Hf O Hf O O O O O O Hf Hf O O O Hf O O O O Hf Hf O O O O Al O O O O Eu Eu Eu Al O O Al Al O O Eu", "tags": "10110000110111101011100100001110110111110001000101110100000011100101001011211212112221121211122221221211121222221122222121121111121221211112221211111111111111111111", "positions_angstrom": [[3.165, 7.498, 10.681], [8.443, 6.073, 7.953], [6.168, 4.778, 12.412], [5.644, 0.064, 12.161], [9.724, 2.888, 8.434], [2.887, 0.908, 8.138], [4.263, 3.494, 7.106], [10.034, 6.24, 5.943], [1.14, 9.25, 9.962], [3.048, 7.914, 13.939], [4.219, 4.968, 6.44], [9.93, 6.553, 10.453], [3.669, 1.737, 9.311], [5.149, 5.715, 10.16], [0.84, 8.057, 12.079], [7.697, 0.242, 5.964], [2.617, 0.836, 12.006], [8.454, 5.959, 6.32], [9.053, 0.158, 11.557], [2.3, 4.792, 12.144], [5.076, 5.056, 13.575], [3.634, 6.554, 8.301], [2.22, 6.694, 6.137], [9.332, 1.89, 9.611], [1.938, 1.7, 7.052], [7.77, 4.581, 5.729], [6.352, 8.117, 6.223], [4.83, 7.526, 6.079], [7.71, 5.388, 10.367], [6.179, 0.601, 10.768], [0.903, 5.56, 12.473], [3.028, 2.708, 6.35], [8.931, 8.782, 9.127], [9.014, 5.61, 9.424], [8.655, 2.882, 7.247], [9.481, 2.734, 12.147], [1.928, 3.339, 12.705], [3.516, 1.132, 13.282], [2.809, 1.728, 10.68], [8.785, 1.679, 11.122], [7.491, 9.409, 8.607], [9.236, 10.458, 5.52], [0.541, 7.594, 8.038], [1.938, 8.031, 15.065], [6.641, 9.567, 5.491], [3.904, 3.24, 8.699], [10.012, 4.357, 9.069], [6.787, 9.832, 9.961], [6.643, 8.289, 7.806], [3.64, 6.137, 9.863], [6.394, 5.872, 11.193], [2.962, 9.74, 11.712], [7.672, 0.173, 7.598], [5.842, 8.922, 15.046], [0.144, 10.117, 7.805], [0.609, 8.67, 5.636], [5.844, 3.1, 6.935], [0.024, 8.908, 8.886], [0.727, 7.261, 6.437], [7.322, 1.73, 5.412], [10.381, 6.694, 12.009], [1.054, 0.826, 12.404], [2.643, 5.024, 10.553], [1.306, 0.767, 5.88], [0.179, 10.134, 6.175], [2.047, 8.573, 11.084], [0.671, 2.4, 7.853], [6.264, 7.3, 11.899], [3.73, 6.478, 6.704], [7.495, 7.1, 5.677], [5.07, 1.097, 9.686], [7.357, 3.101, 6.318], [8.032, 6.391, 18.353], [2.33, 5.174, 18.928], [7.566, 6.897, 22.85], [1.296, 3.488, 19.231], [8.152, 7.634, 15.965], [8.714, 1.647, 23.278], [5.523, 5.122, 19.64], [9.04, 3.399, 21.465], [5.218, 1.641, 19.628], [10.347, 8.784, 19.468], [3.464, 5.144, 23.275], [1.066, 3.394, 21.272], [1.027, 8.647, 23.23], [8.932, 8.26, 18.005], [9.466, 5.07, 17.606], [8.715, 8.645, 23.278], [6.44, 3.293, 19.195], [6.315, 3.399, 21.265], [3.877, 8.734, 17.754], [1.315, 0.003, 19.079], [1.301, 6.84, 19.172], [7.566, 3.397, 22.851], [3.47, 8.651, 23.274], [6.274, 8.649, 23.219], [4.906, 8.649, 21.744], [8.077, 1.822, 16.232], [10.158, 8.648, 21.756], [3.469, 1.648, 23.274], [4.962, 3.646, 14.37], [3.786, 3.397, 21.457], [5.526, 7.359, 17.322], [2.941, 2.068, 15.739], [5.395, 10.24, 17.577], [3.79, 6.898, 21.465], [0.111, 3.33, 17.604], [4.905, 1.649, 21.744], [7.569, -0.104, 22.851], [1.025, 1.649, 23.232], [10.157, 1.648, 21.757], [2.319, 3.396, 22.854], [6.602, -0.181, 19.187], [7.584, 8.555, 19.461], [9.038, 6.9, 21.459], [6.269, 5.148, 23.222], [2.319, 6.897, 22.855], [6.316, 6.896, 21.263], [1.068, 6.9, 21.271], [0.176, 0.432, 17.423], [3.789, -0.1, 21.458], [5.8, 5.995, 14.739], [2.419, 8.532, 19.193], [2.324, -0.103, 22.856], [8.926, 5.138, 15.685], [6.278, 6.923, 19.162], [9.235, 6.988, 13.127], [10.41, 1.614, 19.672], [5.55, 3.394, 17.45], [1.022, 5.152, 23.223], [10.483, 6.88, 17.66], [8.712, 5.15, 23.274], [4.903, 5.147, 21.746], [1.352, 0.858, 15.793], [6.273, 1.65, 23.218], [5.055, 8.608, 19.606], [10.362, 5.13, 19.64], [9.129, 1.751, 17.896], [7.677, 1.532, 19.278], [9.042, -0.103, 21.465], [1.068, -0.104, 21.275], [6.317, -0.103, 21.265], [7.021, -0.001, 15.716], [10.153, 5.151, 21.75], [2.39, 1.836, 19.052], [5.615, 1.434, 15.366], [3.613, 5.385, 12.962], [0.533, 7.212, 15.038], [6.335, 7.384, 15.7], [7.17, 1.868, 11.013], [8.392, 10.138, 14.516], [8.098, 3.711, 18.117], [0.212, 1.845, 14.64], [4.906, 8.696, 12.894], [4.152, 1.652, 17.559], [9.988, 9.738, 13.167], [4.214, 2.073, 14.486], [1.341, 9.613, 14.945], [8.075, 10.104, 17.568], [9.367, 6.711, 14.892], [0.457, 2.42, 12.985], [2.682, -0.137, 17.46], [2.675, 7.784, 16.532], [6.883, 3.556, 15.687]]}, "run_times": ["melt and quench of 2 cells with the learned potential PET-MAD, 64 runs (164 atoms): 2,429 to 6,359 s each on 4 vCPUs (AMD EPYC, Intel Xeon).", "r²SCAN relaxation in VASP, 128 runs (164 atoms): 1,006 to 4,947 s each on 16 vCPUs (AMD EPYC, Intel Xeon).", "HSE06 single point in VASP, 4 runs (164 atoms): 1,212 to 1,855 s each on 16 vCPUs (AMD EPYC)."]}